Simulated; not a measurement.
{"formula": "MgP4O11", "space_group": "P2_1/c", "property": "effective masses", "method": {"name": "r²SCAN without spin–orbit coupling or phonons, as the bare bands' conductivity masses, averaged over each edge's carriers at 300 K", "program": "The DFT code and BoltzTraP2 26.3.1", "known_error": "We have no test on bands as narrow as its holes', whose masses depend strongly on the functional, and whose real carriers often hop as small polarons, while in our tests the electrons' masses of 12 semiconductors were 8% off HSE06's."}, "notes": ["A carrier's mass is the harmonic mean over directions.", "The distance to the next band is the least at one k-point, among the states within 0.1 eV of the edge.", "Values are capped at 50 mₑ. A heavier mass is only rough, and the interpolation's noise can make it far too light.", "Coordinates of k are in the reciprocal axes of the conventional cell.", "The remaining notes are on the crystal's structure and ground state.", "The gap in r²SCAN is typically 20 to 30% too narrow, by our tests."], "values": {"electron_mass_mₑ": 0.57, "electron_masses_by_direction_mₑ": {"along b": 0.52, "at 7° from c": 0.56, "at 7° from the normal to the bc plane": 0.64}, "electron_density_of_states_mass_mₑ": 0.57, "effective_density_of_conduction_states_at_300_K_per_cm3": 1.1e+19, "conduction_bottom_at": "Γ", "distance_to_the_next_conduction_band_eV": 0.1, "hole_mass_mₑ": 5.4, "hole_masses_by_direction_mₑ": {"along a": 1.9, "along b": "over 50", "normal to the ab plane": "over 50"}, "hole_density_of_states_mass_mₑ": 10, "effective_density_of_valence_states_at_300_K_per_cm3": 7.9e+20, "valence_top_at": "zone-boundary point k = (0, 0, 0.5)", "distance_to_the_next_valence_band_eV": 0.0}, "structure": {"cell": {"a": 5.367, "b": 22.275, "c": 7.466, "beta": 110.93}, "sites": [["Mg", "4e", 0.0012, 0.114, 0.1343], ["P", "4e", 0.306, 0.5712, 0.8062], ["P", "4e", 0.3296, 0.1788, 0.5565], ["P", "4e", 0.3962, 0.5358, 0.2013], ["P", "4e", 0.4018, 0.1947, 0.9704], ["O", "4e", 0.0749, 0.5741, 0.6291], ["O", "4e", 0.095, 0.1559, 0.4023], ["O", "4e", 0.1946, 0.1811, 0.0504], ["O", "4e", 0.2101, 0.5467, 0.3011], ["O", "4e", 0.2281, 0.5448, 0.9723], ["O", "4e", 0.2599, 0.1941, 0.737], ["O", "4e", 0.344, 0.6624, 0.4775], ["O", "4e", 0.3442, 0.066, 0.2529], ["O", "4e", 0.4211, 0.6357, 0.8775], ["O", "4e", 0.4425, 0.0367, 0.7013], ["O", "4e", 0.4714, 0.2343, 0.5058]], "relaxed_in": "r²SCAN", "starting_structure": "a measured one from the Crystallography Open Database"}, "ground_state": {"method": "r²SCAN", "program": "dft", "energy_above_hull_meV_per_atom": 0, "magnetic_order": "none"}, "notes_on_the_results": {"notes": ["Holes, whose edge lies at the zone-boundary point k = (0, 0, 0.5): 1.88 mₑ along a, 82 along b and 120 normal to the ab plane, with a harmonic mean of 5.43. Their density-of-states mass, with all bands and valleys, is 9.96 mₑ. Two bands meet at the edge."]}, "run_times": {"this_property": ["r²SCAN single point with band energies, 7 runs (64 atoms, 15 k-points): from 14 s (bands at 1 k-point) to 4.4 min (bands at 320 k-points) on 16 vCPUs, summing to 12 min.", "BoltzTraP2, band interpolation and Boltzmann transport (64 atoms, 10 bands, 405 irreducible k-points): 14 s on 4 vCPUs (AMD EPYC).", "Together these used 3.3 vCPU-hours."]}}